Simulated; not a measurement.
{"formula": "PdSe8Cl2", "space_group": "Pbca", "property": "band gap", "method": {"name": "HSE06, without phonons or spin–orbit coupling, but for the values that name the coupling", "program": "dft", "known_error": "We have no test on such crystals, and in our tests on nine compounds of Pd, Pt or Ir without moments, none an oxide, fluoride or chloride, HSE06 missed the measured gap by 0.3 eV on average, either way."}, "notes": ["HSE06's band edges were sought on its k-mesh, at points where the ground state's bands lie at or near their edges, and where its own levels pointed to a narrower gap. So a place that symmetry doesn't fix is usually taken from those bands, and is only rough.", "Coordinates of k are in the reciprocal axes of the conventional cell."], "values": {"band_gap_eV": 2.21, "gap_type": "indirect", "valence_top_at": "zone-boundary point k = (0, 0.5, 0)", "conduction_bottom_at": "near k = (0, 0, 0.3)", "least_direct_gap_eV": 2.3, "least_direct_gap_at": "Γ", "band_gap_with_spin_orbit_eV": 2.2}, "structure": {"cell": {"a": 8.991, "b": 13.67, "c": 9.638}, "sites": [["Pd", "4a", 0, 0, 0], ["Se", "8c", 0.0881, 0.1257, 0.3802], ["Se", "8c", 0.0893, 0.2261, 0.1873], ["Se", "8c", 0.1226, 0.5267, 0.1558], ["Se", "8c", 0.2048, 0.1155, 0.0195], ["Cl", "8c", 0.1011, 0.6107, 0.6555]], "relaxed_in": "r²SCAN+rVV10", "starting_structure": "a calculated one from the Materials Project"}, "ground_state": {"method": "r²SCAN+rVV10", "program": "dft", "energy_above_hull_meV_per_atom": 0, "band_gap_eV": 1.48, "magnetic_order": "none"}, "notes_on_the_results": {"notes": ["The gap with spin–orbit coupling is HSE06's, less the 0.01 eV that the coupling takes from the gap in r²SCAN on this structure."]}, "run_times": {"this_property": ["HSE06 single point with band energies (44 atoms, 4 k-points, bands at 8 k-points): 56 s on 32 vCPUs (AMD EPYC).", "r²SCAN single point (44 atoms, 8 k-points): 26 s on 4 vCPUs (AMD EPYC).", "r²SCAN single point (44 atoms, 36 k-points): 30 s on 16 vCPUs (AMD EPYC).", "r²SCAN single point with band energies, 5 runs (44 atoms, 8 k-points): from 23 s (bands at 5 k-points) to 2.3 min (bands at 68 k-points) on 16 vCPUs, summing to 5.9 min.", "r²SCAN+SOC single point with band energies (44 atoms, 8 k-points, with a search for the band edges over many further k-points): 57 s on 16 vCPUs (AMD EPYC).", "Together these used 2.5 vCPU-hours.", "Of these, the runs added for a study of the band edges with spin–orbit coupling (methods run: r²SCAN, r²SCAN+SOC) used 2.0 vCPU-hours.", "A calculation may also rest on runs that weren't added for it."]}}